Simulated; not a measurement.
{"formula": "Ba2TmPaS6", "space_group": "P2_1/c", "property": "band gap", "method": {"name": "HSE06, without phonons or spin–orbit coupling, but for the values that name the coupling", "program": "our DFT code", "known_error": "In our three tests on gaps that end in an empty f level, HSE06 without spin–orbit coupling lay 0 to 1.1 eV above the measured optical gap."}, "notes": ["HSE06's band edges were sought on its k-mesh, at points where the ground state's bands lie at or near their edges, and where its own levels pointed to a narrower gap. So a place that symmetry doesn't fix is usually taken from those bands, and is only rough.", "Real 4f levels can lie within the gap, and absorb light below it.", "Coordinates of k are in the reciprocal axes of the conventional cell.", "The remaining notes are on the crystal's structure and ground state.", "Few compounds of Pa have been made, so a missing competing phase is likelier than usual.", "Tm is calculated as trivalent, with its 4f electrons held in the core, so their moment and levels are left out. Its PAW file is pslibrary's, regenerated with an added f projector that was set by agreement with VASP.", "Tm's empty 4f level may really lie below the conduction band, and narrow the gap.", "The ground state's values with spin–orbit coupling are our DFT code's without it, plus the changes that VASP finds in r²SCAN, since our DFT code can't add it with our PAW files that hold 4f electrons in the core."], "caution": "The crystal's structure or ground state is in some doubt; see the notes after the results.", "values": {"band_gap_eV": 3.12, "gap_type": "indirect", "valence_top_at": "near k = (0.5, 0.37, −0.33)", "conduction_bottom_at": "zone-boundary point k = (0.5, 0, 0)", "least_direct_gap_eV": 3.19, "least_direct_gap_at": "zone-boundary point k = (0.5, 0, 0)", "band_gap_with_spin_orbit_eV": 2.88, "least_direct_gap_with_spin_orbit_eV": 2.97}, "structure": {"cell": {"a": 7.156, "b": 7.379, "c": 12.503, "beta": 124.8}, "sites": [["Ba", "4e", 0.2343, 0.0588, 0.7494], ["Tm", "2a", 0, 0, 0], ["Pa", "2d", 0.5, 0, 0.5], ["S", "4e", 0.1621, 0.202, 0.4579], ["S", "4e", 0.2569, 0.7058, 0.4573], ["S", "4e", 0.3327, 0.0161, 0.2515]], "relaxed_in": "r²SCAN+rVV10", "starting_structure": "a calculated one from the Alexandria database"}, "ground_state": {"method": "r²SCAN+rVV10", "program": "our DFT code", "energy_above_hull_meV_per_atom": 0, "band_gap_eV": 2.23, "band_gap_with_spin_orbit_eV": 1.99, "magnetic_order_without_4f_moments": "none"}, "notes_on_the_results": {"notes": ["The gap with spin–orbit coupling is HSE06's, less the 0.24 eV that the coupling takes from the gap in VASP's r²SCAN on this structure. That is only an estimate, and may be too wide, since VASP's band edges weren't searched for. The least direct gap with it is estimated in the same way. The coupling can't be added in our DFT code, since our PAW files with 4f electrons in the core are only scalar-relativistic.", "The remaining notes are on the crystal's structure and ground state.", "The ground state's band edges weren't searched for again with spin–orbit coupling, so its gap with that may be too wide."]}, "run_times": {"this_property": ["Our DFT code, HSE06 single point with band energies (20 atoms, 24 k-points, bands at 9 k-points): 4.5 min on 32 vCPUs (Intel Xeon)."]}}